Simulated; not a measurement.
{"formula": "ThNiSn", "space_group": "F-43m", "property": "Seebeck coefficient against doping and temperature", "of": {"carriers": "holes"}, "method": {"name": "Boltzmann equation at a constant relaxation time, on r²SCAN's bands with spin–orbit coupling", "program": "The DFT code and BoltzTraP2 26.3.1", "known_error": "In our tests on six undoped semimetals at 300 K, it had the wrong sign in four, and missed the measured coefficients by 9 to 177 μV/K. In later tests with the DFT code on ScAs and WSi₂, whose bands overlap by over 1 eV, it had the right signs, and missed their small coefficients by up to 7 μV/K. In our tests on 18 doped crystals with gaps under 1 eV in r²SCAN, it missed 76 measured coefficients by 24 μV/K in the median, and nine in ten by under 100."}, "notes": ["BoltzTraP2 interpolated the bands from 191 k-points that symmetry leaves distinct, and misses further points near the edges by about 1 meV.", "In an intermetallic compound of a transition metal, HSE06 can make the gap far too wide.", "Each mass is that of one parabolic band with as many holes and the same conductivity or Seebeck coefficient. Those are of the holes alone, and count the undoped crystal's own among them.", "While one sign of carrier conducts, the coefficient depends on how the relaxation time changes with energy, and not on its length. The second set of values has scattering in proportion to the density of states, which in doped crystals missed measurements by more, nearly always falling short, and sometimes had the wrong sign.", "Doping only moves the Fermi level in the static crystal's bands, which is crude at 10²¹ per cm³. Phonon drag and polarons are left out, and whether the crystal can be so doped or so heated isn't calculated.", "The remaining notes are on the crystal's structure and ground state.", "The ground state's two gaps alone don't show whether spin–orbit coupling has inverted the bands.", "In an intermetallic compound, boride, carbide or silicide of a transition metal, the gap in r²SCAN can be too wide as well as too narrow.", "With spin–orbit coupling a gap in r²SCAN is usually too narrow, unless the bands are inverted, so it needn't be nearer the real one than the gap without."], "caution": "Some of these results are doubtful; see the notes after them.", "structure": {"cell": {"a": 6.561}, "sites": [["Th", "4a", 0, 0, 0], ["Ni", "4c", 0.25, 0.25, 0.25], ["Sn", "4b", 0.5, 0.5, 0.5]], "relaxed_in": "r²SCAN", "starting_structure": "a measured one from the Crystallography Open Database"}, "values": {"net_doping_per_cm3": [1e+18, 1e+19, 1e+20, 1e+21], "seebeck_coefficient_microvolt_per_K": {"300 K": [89, 243, 123, 53], "600 K": [-16, 32, 191, 93], "900 K": [-26, -14, 86, 121]}, "seebeck_coefficient_with_scattering_by_density_of_states_microvolt_per_K": {"300 K": [220, 184, 36, 35], "600 K": [75, 93, 98, 43], "900 K": [26, 32, 68, 54]}, "conductivity_over_relaxation_time_1e18_per_ohm_m_s": {"300 K": [0.27, 0.86, 6.9, 44], "600 K": [3.0, 3.0, 6.2, 41], "900 K": [8.7, 8.7, 9.5, 38]}, "undoped_seebeck_coefficient_microvolt_per_K": {"300 K": -19, "600 K": -21, "900 K": -27}, "undoped_seebeck_coefficient_with_scattering_by_density_of_states_microvolt_per_K": {"300 K": 180, "600 K": 73, "900 K": 26}, "undoped_conductivity_over_relaxation_time_1e18_per_ohm_m_s": {"300 K": 0.26, "600 K": 2.9, "900 K": 8.7}, "undoped_carriers_of_each_sign_per_cm3": {"300 K": 1.6e+18, "600 K": 2.4e+19, "900 K": 8.8e+19}, "fermi_level_below_the_valence_band_top_eV": {"300 K": [-0.05, -0.01, 0.09, 0.24], "600 K": [-0.05, -0.04, 0.04, 0.23], "900 K": [-0.04, -0.04, 0.0, 0.2]}, "conductivity_mass_in_electron_masses": {"300 K": [0.33, 0.34, 0.41, 0.64], "600 K": [0.47, 0.47, 0.5, 0.68], "900 K": [0.6, 0.6, 0.61, 0.75]}, "seebeck_mass_in_electron_masses": {"300 K": [0.74, 0.76, 1.0, 1.8], "600 K": [1.2, 1.2, 1.3, 1.7], "900 K": [1.5, 1.5, 1.5, 1.6]}, "highest_power_factor_over_relaxation_time_1e10_W_per_m_K2_s": {"300 K": 17, "600 K": 41, "900 K": 56}, "doping_at_that_power_factor_per_cm3": {"300 K": 5e+20, "600 K": 5e+20, "900 K": 8e+20}, "seebeck_coefficient_at_that_power_factor_microvolt_per_K": {"300 K": 85, "600 K": 131, "900 K": 132}, "with_a_coefficient_of_at_least_100_microvolt_per_K": {"highest_power_factor_over_relaxation_time_1e10_W_per_m_K2_s": {"300 K": 15}, "doping_at_that_power_factor_per_cm3": {"300 K": 3e+20}, "seebeck_coefficient_at_that_power_factor_microvolt_per_K": {"300 K": 100}}, "gap_of_these_bands_eV": 0.15}, "ground_state": {"method": "r²SCAN", "program": "dft", "energy_above_hull_meV_per_atom": 0, "magnetic_order": "none"}, "notes_on_the_results": {"notes": ["The undoped crystal's own electrons and holes change the coefficient by 10 μV/K or more up to 10¹⁹ per cm³ at 300 K, up to 10²⁰ at 600 K and up to 10²⁰ at 900 K, and the second set's often at heavier doping and lower temperature too. Those values, of which some even have their sign reversed, hang on the gap, and on giving electrons and holes the same relaxation time. HSE06 gives these bands a gap of 0.20 eV.", "The bands have a gap of 0.15 eV, against a gap of 0.45 eV without spin–orbit coupling. A narrow gap or an overlap can change much with the method, and these results with it. r²SCAN puts empty f bands too low and filled ones too high, so these results would be unreliable if the narrow f bands of Th lay near a band edge, which this calculation doesn't tell.", "Within 0.3 eV of their top, the valence bands have maxima at X (3 valleys). Valleys with a barrier of under 15 meV between them count as one.", "The undoped values hang on the gap, and the coefficient above all on the assumption that electrons and holes have the same relaxation time. At 300, 600 and 900 K the two sets disagree even in its sign, so the bands alone don't settle it.", "The highest power factor is sought among the dopings of 10¹⁷ to 10²¹ per cm³ that give the coefficient the carriers' own sign, and leave the Fermi level within 0.5 eV of the gap. At 300 K its coefficient is under 100 μV/K in size, so the carriers' own conduction of heat would leave a poor thermoelectric.", "The remaining notes are on the crystal's structure and ground state.", "Learned potentials relaxed some other structures of this formula and put them higher, and DFT didn't calculate them, so one may still be lower."]}, "run_times": {"this_property": ["r²SCAN+SOC single point with band energies, 4 runs (3 atoms, 7×7×7 k-mesh): from 8 s (bands at 29 k-points) to 15 s (bands at 88 k-points) on 4 vCPUs (AMD EPYC), summing to 47 s.", "BoltzTraP2, band interpolation and Boltzmann transport (3 atoms, 12 bands, 191 irreducible k-points): 28 s on 4 vCPUs (AMD EPYC).", "BoltzTraP2, band interpolation and search for valleys (3 atoms, 12 bands, 191 irreducible k-points): 21 s on 4 vCPUs (AMD EPYC).", "Together these used 6.4 vCPU-minutes."]}}